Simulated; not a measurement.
{"formula": "La2Pt4Ge3P", "space_group": "Pm", "property": "relaxed structure and formation energy", "method": {"name": "r²SCAN", "program": "our DFT code", "known_error": "On alloys and other crystals with few anions or none in our tests, it missed measured formation enthalpies by 0.05 eV per atom and volumes by 1.5% on average. Its competing phases and elements may have used any of our builds. Put on one zero, their energies agreed within 0.13 meV per atom in nine of ten, but about one magnetic run in fifty ended in another state."}, "notes": ["A learned potential took the relaxation's first steps, and DFT finished it. No distortion of lower symmetry was looked for, except any that an order of spins or orbitals brings, so the crystal may be unstable against one.", "The values with spin–orbit coupling rest on a further run, with no atom moved. All the others leave it out. In our tests on six compounds, our DFT code and VASP differed by 0.01 eV per atom on average in the coupling's effect on the formation energy.", "The hull is built from a list of measured and predicted phases of these elements, in the same method. Most of those were relaxed by a learned potential and then loosely by DFT, which in a few left the potential's cell as it was.", "In our tests the cohesive energies of 22 transition metals missed by 0.4 eV per atom on average, and a compound carries its elements' errors in proportion.", "The states at the Fermi level are averaged over about 0.1 eV.", "A label such as La1 counts that element's sites, in the structure's order.", "Our list of phases has no other structure of this formula, so none was compared."], "structure": {"cell": {"a": 4.397, "b": 4.379, "c": 9.904, "beta": 90.33}, "sites": [["La", "1a", 0, 0, 0], ["La", "1b", 0.4976, 0.5, 0.5006], ["Pt", "1a", 0.5233, 0, 0.7607], ["Pt", "1a", 0.9999, 0, 0.3725], ["Pt", "1b", 0.4952, 0.5, 0.119], ["Pt", "1b", 0.9598, 0.5, 0.7563], ["Ge", "1a", 0.0147, 0, 0.6231], ["Ge", "1a", 0.4993, 0, 0.2482], ["Ge", "1b", 0.9955, 0.5, 0.2479], ["P", "1b", 0.4718, 0.5, 0.8761]], "relaxed_in": "r²SCAN", "before_relaxation": {"source": "a calculated one, made by putting other elements into a structure from the Materials Project or the Crystallography Open Database and relaxing it with the learned potential PET-OMat", "space_group": "Pm", "cell": {"a": 4.393, "b": 4.389, "c": 10.041, "beta": 90.14}, "sites": [["La", "1a", 0, 0, 0], ["La", "1b", 0.4989, 0.5, 0.5024], ["Pt", "1a", 0.5207, 0, 0.7628], ["Pt", "1a", 0.9997, 0, 0.376], ["Pt", "1b", 0.4965, 0.5, 0.117], ["Pt", "1b", 0.9663, 0.5, 0.7567], ["Ge", "1a", 0.013, 0, 0.6231], ["Ge", "1a", 0.4992, 0, 0.2488], ["Ge", "1b", 0.9966, 0.5, 0.2488], ["P", "1b", 0.4765, 0.5, 0.8784]]}}, "values": {"formation_energy_eV_per_atom": -1.06, "energy_above_hull_meV_per_atom": 31, "cohesive_energy_eV_per_atom": 5.62, "band_gap_eV": 0.0, "states_at_fermi_level_per_eV_per_atom": 0.5, "unenhanced_sommerfeld_coefficient_mJ_per_K2_per_mol_of_atoms": 1.17, "density_g_per_cm3": 11.38, "volume_Å3_per_atom": 19.07, "magnetic_order": "none", "formation_energy_with_spin_orbit_eV_per_atom": -1.044, "band_gap_with_spin_orbit_eV": 0.0, "states_at_fermi_level_with_spin_orbit_per_eV_per_atom": 0.5, "dimensions_of_bonding": 3, "is_polar": true, "nearest_neighbours_Å": {"Pt–P": 2.41, "Pt–Ge": 2.48, "La–Pt": 3.15}, "neighbours": {"La1": "8 Pt at 3.15 to 3.34 Å, 4 P (2 at 3.26 and 2 at 3.41 Å) and 4 Ge (3 at 3.29 and 1 at 3.31 Å) [1 more Ge at 3.73 Å]", "La2": "8 Pt at 3.24 to 3.47 Å and 8 Ge at 3.29 to 3.38 Å", "Pt1 and Pt4": "2 P at 2.46 to 2.54 Å, 2 Ge at 2.56 to 2.61 Å, 2 Pt at 2.91 Å and 4 La at 3.15 to 3.47 Å [2 more Pt at 3.31 Å]", "Pt2": "5 Ge (1 at 2.48, 2 at 2.51 and 2 at 2.52 Å) and 4 La (2 at 3.34 and 2 at 3.36 Å)", "Pt3": "1 P at 2.41 Å, 4 Ge (3 at 2.54 and 1 at 2.55 Å) and 4 La (2 at 3.30 and 2 at 3.34 Å)", "Ge1": "5 Pt at 2.48 to 2.61 Å and 4 La (2 at 3.29 and 2 at 3.38 Å) [1 more La at 3.73 Å]", "Ge2 and Ge3": "4 Pt at 2.51 to 2.55 Å, 4 Ge at 3.09 to 3.11 Å and 4 La at 3.29 to 3.33 Å", "P": "5 Pt at 2.41 to 2.54 Å and 4 La (2 at 3.26 and 2 at 3.41 Å)"}, "lowest_mixture_of_other_formulas": [{"formula": "LaPt2Ge2", "space_group": "P2_1/c", "share_of_atoms": 0.75, "formation_energy_eV_per_atom": -1.045, "structure_is_from": "the Materials Project"}, {"formula": "La2Pt4P3", "space_group": "I-4m2", "share_of_atoms": 0.15, "formation_energy_eV_per_atom": -1.27, "structure_is_by_analogy": true}, {"formula": "PtP2", "space_group": "Pa-3", "share_of_atoms": 0.05, "formation_energy_eV_per_atom": -0.794, "structure_is_from": "the Materials Project"}, {"formula": "LaPtP", "space_group": "P6_3/mmc", "share_of_atoms": 0.05, "formation_energy_eV_per_atom": -1.553, "structure_is_from": "the Materials Project"}], "energy_above_that_mixture_meV_per_atom": 31}, "notes_on_the_results": {"notes": ["Through its 4 P, La1 shares edges with 4 La, and corners with 4 La (La–P–La 137°). That count leaves out Pt and Ge.", "The formation energy is relative to double hcp La, fcc Pt, diamond Ge and black P (measured enthalpies usually start from red P or else from white P, which lies higher).", "No lower state came from starting with parallel or opposed spins."]}, "run_times": {"relaxation_and_ground_state": ["Our DFT code, r²SCAN single point, 4 runs (10 atoms): from 16 s (168 k-points, light settings) to 23 s (60 k-points, spin-polarised) on 4 vCPUs (AMD EPYC), summing to 76 s.", "Our DFT code, r²SCAN single point, 9 runs: from 13 s (10 atoms, 168 k-points, spin-polarised, light settings) to 29 s (20 atoms, 84 k-points, spin-polarised, light settings) on 16 vCPUs (AMD EPYC), summing to 3.0 min.", "Our DFT code, r²SCAN relaxation (10 atoms, 196 k-points, 7 steps): 30 s on 16 vCPUs (AMD EPYC).", "Our DFT code, r²SCAN single point with band energies (10 atoms, 252 k-points, bands at 342 k-points): 24 s on 16 vCPUs (AMD EPYC).", "Our DFT code, r²SCAN single point with density of states (10 atoms, 120 k-points, 960-point k-mesh for the density of states): 21 s on 16 vCPUs (AMD EPYC).", "Our DFT code, r²SCAN+SOC single point with density of states (10 atoms, 120 k-points, 960-point k-mesh for the density of states): 70 s on 16 vCPUs (AMD EPYC).", "Together these used 91 vCPU-minutes."]}}